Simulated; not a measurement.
{"formula": "SrGa4O7", "space_group": "C2/c", "property": "vacancy", "of": {"defect": "Ga vacancy", "site": ["Ga", "8f", 0.1195, 0.4396, 0.7596], "charge": 0}, "method": {"name": "r²SCAN supercell, relaxed in a fixed cell", "program": "dft", "known_error": "In 25 pure metals the vacancy's energy was 0.3 eV from the measured one on average and up to 1.1 eV off, and five vacancies other than O's in compounds with a gap were 0.2 to 1.1 eV too low; no alloy or metallic compound was checked, and of magnetic compounds only two oxides, whose O vacancies were 0.3 and 0.9 eV too high."}, "notes": ["It is in a supercell of 96 atoms that repeats every 10.8 Å.", "In the compound the chemical potential of Ga is at most its element's, and wherever it is lower, the vacancy costs less by as much.", "Only the neutral defect was calculated, though in a crystal with a gap a charged one may cost less.", "An element's sites are numbered in the order in which the structure lists them.", "The remaining notes are on the crystal's structure and ground state.", "The gap in r²SCAN is typically 20 to 30% too narrow, by our tests."], "structure": {"cell": {"a": 13.488, "b": 9.215, "c": 5.713, "beta": 105.82}, "sites": [["Sr", "4e", 0, 0.1867, 0.25], ["Ga", "8f", 0.1195, 0.4396, 0.7596], ["Ga", "8f", 0.1684, 0.0881, 0.797], ["O", "4e", 0, 0.4651, 0.25], ["O", "8f", 0.1162, 0.0455, 0.0528], ["O", "8f", 0.1205, 0.2576, 0.6466], ["O", "8f", 0.1887, 0.4375, 0.0947]], "relaxed_in": "r²SCAN", "starting_structure": "a measured one from the Crystallography Open Database"}, "values": {"formation_energy_with_its_atom_put_in_its_element_eV": 8.58, "the_same_with_no_atom_moved_eV": 10.64, "element_as": "α-Ga (space group Cmce)", "change_of_net_moment_muB": 1.0}, "ground_state": {"method": "r²SCAN", "program": "dft", "energy_above_hull_meV_per_atom": 4, "magnetic_order": "none"}, "notes_on_the_results": {"notes": ["Of the sites that DFT relaxed, the cheapest is Ga1.", "Relaxing moves the nearest atoms: 4 O by between 0.20 Å inwards and 0.51 Å outwards. That counts only the distance from the site, and the whole move is up to 2.32 Å. The distances that shorten by 0.4 Å or more, to under 3.6 Å, are 1 O–O from 3.17 to 1.34 Å, 1 O–Sr from 3.72 to 2.67 Å, 1 O–Sr from 3.72 to 2.79 Å, 1 O–Sr from 4.30 to 2.88 Å, 1 Ga–O from 2.93 to 2.15 Å, 1 O–Sr from 4.30 to 3.08 Å and 15 more, which may include new bonds. One further O atom moves by 0.7 Å.", "The crystal's gap in r²SCAN is 3.21 eV, and the vacancy leaves 1.0 electrons in it, about 0.5 eV above the valence band, and 1.0 empty states in it, about 2.1 eV above the valence band.", "A learned potential (PET-OMat) gave DFT its first guess. It also pushed the atoms around this vacancy to look for other minima, and the lowest that it reached in that way led DFT to the form that counts. Such a search can miss a still lower one. Four further starting structures for DFT, on one of the sites, had a new bond between two of the vacancy's anions. Those gave no clearly lower form. Also relaxed: Ga1 from its first guess, 0.53 eV higher (its largest move is O's 1.05 Å and its shortest new contact is O–O at 1.50 Å); Ga1 from a starting structure with bonded anions, 0.73 eV higher (its largest move is O's 1.99 Å, its shortest new contact is O–O at 1.33 Å and its highest filled level lies about 0.6 eV above the valence band); Ga1 from a starting structure with bonded anions, 0.86 eV higher (its largest move is O's 1.31 Å and its shortest new contact is O–O at 1.50 Å); Ga1 from a starting structure with bonded anions, 1.73 eV higher; Ga1 from a starting structure with bonded anions, 2.09 eV higher. A further site was relaxed only with that potential, which can't rule out Ga2."]}, "run_times": {"this_property": ["The learned potential PET-OMat, relaxations of a supercell with a vacancy (95 atoms, 2 defect positions): 2.7 min on 16 vCPUs (Intel Xeon).", "r²SCAN relaxation in a fixed cell, 15 runs (5 k-points): from 53 s (96 atoms, 7 steps) to 3.8 min (95 atoms, spin-polarised, 14 steps) on 16 vCPUs (AMD EPYC), summing to 28 min.", "r²SCAN single point, 14 runs (95 atoms, spin-polarised): from 46 s to 95 s (both of those: 5 k-points) on 16 vCPUs (AMD EPYC), summing to 14 min.", "r²SCAN single point, 2 runs (24 atoms): 12 s (20 k-points) and 17 s (48 k-points) on 4 vCPUs (AMD EPYC).", "Together these used 12 vCPU-hours.", "Its runs, timed or not, include those on the perfect crystal, but not any shared ones behind its element's energy."]}}